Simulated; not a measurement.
{"material": "amorphous Al₆₀Si₂₃Ta₁₇ oxide", "family": "amorphous high-κ oxides", "design": {"base": "Al", "second": "Si", "second_percent": 23, "third": "Ta", "third_percent": 17, "fourth": null, "fourth_percent": 0, "nitrogen": 0}, "nominal_atomic_percent": {"Al": 21.54, "O": 64.09, "Si": 8.26, "Ta": 6.1}, "method": "One cell of this glass, which learned potentials quenched from the melt and DFT then relaxed. One cell's values scatter about the glass's. Springs kept the hot anions from pairing. So fast a quench leaves more disorder than a real glass has, and the composition may really crystallise or unmix. VASP then calculated the cells in r²SCAN+rVV10 at one k-point, without spin. A cell counts as relaxed if no force is over 0.15 eV/Å. A learned potential proposes how the ions follow a strain or a field, and directions in which it slides are pinned. That can leave one cell's modulus a fifth too high. The moduli are Voigt's averages, an upper bound. Neighbours are counted within 1.32 times the cation's usual distance to its three nearest anions, and their means are over the cations. The mean bond length averages each kind of bond's median. The formation energy is from the elements' crystals and molecules, whose runs had their own cutoff and k-meshes, with no correction. The electrons' responses are plain r²SCAN's. The spectrum is of independent electrons on a finer mesh, with the empty bands raised by HSE06's shift. Tauc's line is fitted where α is 30,000 to 200,000 per cm, and no gap is given where it ends well below the cells' lowest transitions. The index is at 633 nm, from ε∞ in a finite field, with that spectrum's dispersion.", "check_against_measurements": {"summary": "Against measurements on dense films and bulk glasses of oxides and oxynitrides, this method's mean error, and its root-mean-square error in a change, were: density 1% low and 5% (45 cases); Young's modulus 18% low and 21% (29 cases); index 1% high and 3% (34 cases); dielectric constant κ 3% low and 37% (76 cases); Tauc gap 13% low and 23% (31 cases, and 1 with no value). Over amorphous materials of all sorts, they were 1% high and 2% for 50 bond lengths, and 1% high and 13% for 53 coordination numbers. No formation energy or thermal conductivity was compared.", "properties": {"density": {"bar": "met", "least_change_taken_as_resolved": "12%"}, "Young's modulus": {"bar": "missed, with an error in a change of 21% (23% among films), against a bar of 11% and 64% for predicting no change", "least_change_taken_as_resolved": "26%"}, "refractive index": {"bar": "missed, with an error in a change of 4.1% among films, against a bar of 3.5% and 19% for predicting no change", "least_change_taken_as_resolved": "7%"}, "dielectric constant κ": {"bar": "missed, with an error in a change of 37% (45% among films), against a bar of 15% and 90% for predicting no change", "least_change_taken_as_resolved": "57%"}, "Tauc gap": {"bar": "missed, with an error in a change of 23%, against a bar of 9% and 39% for predicting no change", "least_change_taken_as_resolved": "26%"}, "mean bond length": {"bar": "missed, with an error in a change of 2.7% among films, against a bar of 2% and 22% for predicting no change", "least_change_taken_as_resolved": "4%"}, "mean coordination number": {"bar": "missed, with an error in a change of 13% (15% among films), against a bar of 10% and 69% for predicting no change", "least_change_taken_as_resolved": "17%"}}}, "atoms_in_the_cell": {"Al": 22, "O": 64, "Si": 8, "Ta": 6}, "density_g_per_cm3": 4.12, "youngs_modulus_gpa": 116.357, "mean_coordination": 4.667, "mean_bond_length_angstrom": 1.815, "formation_energy_ev_per_atom": -3.066, "static_dielectric_constant": 9.15, "refractive_index": 1.737, "tauc_gap_ev": 4.939, "bulk_modulus_gpa": 89.442, "shear_modulus_gpa": 45.339, "electronic_dielectric_constant": 2.953, "hse06_gap_between_levels_at_gamma_ev": 4.458, "failures": [], "structure_from_the_learned_potential": {"cubic_cell_side_angstrom": 10.592, "positions_angstrom": {"Al": [[4.2, 6.847, 3.155], [8.178, 7.15, 7.678], [9.776, 3.024, 7.467], [4.378, 8.537, 8.49], [5.342, 3.169, 0.849], [10.453, 2.856, 4.783], [5.875, 1.023, 5.192], [2.06, 7.331, 4.446], [5.045, 3.734, 4.051], [6.215, 5.661, 1.822], [1.314, 10.54, 3.834], [2.913, 2.981, 10.299], [10.196, 7.914, 9.911], [6.273, 0.495, 7.998], [8.016, 9.684, 9.909], [7.884, 2.526, 9.462], [0.543, 10.269, 0.368], [2.956, 1.942, 4.701], [10.211, 8.34, 5.05], [4.183, 9.468, 3.842], [3.764, 0.346, 9.969], [8.548, 0.604, 5.515]], "O": [[0.635, 6.595, 9.313], [10.462, 1.19, 10.486], [3.614, 3.874, 1.219], [0.452, 6.613, 5.058], [4.09, 9.003, 10.209], [5.173, 9.884, 2.425], [10.415, 4.131, 6.103], [1.325, 3.249, 0.59], [5.991, 4.055, 5.6], [0.545, 5.594, 1.736], [1.085, 1.546, 4.535], [0.759, 2.49, 7.911], [6.581, 9.234, 0.156], [9.085, 6.975, 0.425], [8.291, 0.887, 2.185], [4.756, 10.448, 8.496], [2.825, 6.683, 0.163], [0.106, 8.658, 6.741], [0.733, 3.748, 3.48], [5.465, 4.115, 8.295], [2.774, 4.376, 9.225], [5.839, 1.803, 6.9], [4.438, 1.851, 0.113], [2.59, 8.271, 8.027], [9.518, 3.245, 9.386], [7.375, 1.301, 4.459], [7.886, 5.3, 2.272], [9.368, 9.944, 4.557], [5.513, 7.336, 1.841], [9.528, 6.164, 7.225], [4.443, 6.594, 8.759], [5.729, 8.405, 7.376], [8.917, 3.233, 3.913], [3.042, 0.175, 4.039], [5.743, 5.065, 0.157], [6.075, 3.272, 2.528], [9.692, 7.829, 3.212], [7.371, 10.352, 6.689], [2.971, 2.191, 6.431], [8.665, 8.408, 8.864], [0.479, 9.415, 9.205], [7.047, 6.171, 8.581], [7.586, 0.729, 9.167], [3.195, 3.578, 3.812], [5.58, 9.785, 5.107], [1.713, 5.745, 7.05], [3.192, 8.368, 2.534], [2.339, 10.416, 0.43], [9.554, 1.822, 6.139], [7.775, 3.19, 7.73], [2.565, 6.068, 3.259], [7.806, 7.896, 5.995], [9.287, 9.615, 0.557], [3.849, 7.788, 4.676], [9.458, 3.235, 1.325], [2.738, 1.599, 9.095], [0.774, 8.378, 0.765], [1.228, 8.873, 4.398], [7.047, 2.785, 0.351], [0.352, 10.439, 2.335], [5.191, 5.41, 3.278], [4.743, 1.972, 4.409], [7.492, 8.792, 2.543], [1.779, 0.053, 7.239]], "Si": [[2.046, 1.631, 7.602], [6.134, 8.889, 1.647], [1.208, 9.238, 7.755], [6.253, 3.423, 7.032], [0.223, 5.692, 6.418], [6.584, 8.942, 6.165], [10.428, 2.741, 0.121], [5.687, 5.545, 9.107]], "Ta": [[2.362, 6.111, 8.85], [9.076, 9.822, 2.517], [7.999, 2.749, 2.438], [9.5, 6.326, 2.037], [2.663, 8.409, 0.766], [2.028, 4.371, 2.401]]}}, "structure_relaxed_by_dft": {"cubic_cell_side_angstrom": 10.567, "positions_angstrom": {"Al": [[4.194, 6.83, 3.162], [8.176, 7.13, 7.664], [9.753, 3.024, 7.442], [4.363, 8.509, 8.46], [5.33, 3.15, 0.849], [10.419, 2.861, 4.759], [5.863, 1.013, 5.162], [2.059, 7.309, 4.458], [5.027, 3.729, 4.04], [6.195, 5.656, 1.814], [1.292, 10.516, 3.849], [2.92, 2.955, 10.265], [10.168, 7.892, 9.911], [6.258, 0.483, 7.975], [8.008, 9.68, 9.89], [7.871, 2.532, 9.428], [0.528, 10.248, 0.386], [2.944, 1.94, 4.685], [10.182, 8.305, 5.035], [4.161, 9.448, 3.838], [3.761, 0.325, 9.946], [8.542, 0.573, 5.54]], "O": [[0.633, 6.582, 9.293], [10.398, 1.192, 10.48], [3.619, 3.852, 1.207], [0.44, 6.584, 5.028], [4.08, 8.972, 10.182], [5.134, 9.887, 2.414], [10.407, 4.116, 6.083], [1.336, 3.228, 0.573], [5.97, 4.06, 5.577], [0.583, 5.616, 1.694], [1.074, 1.563, 4.512], [0.749, 2.475, 7.914], [6.57, 9.23, 0.154], [9.049, 6.952, 0.439], [8.305, 0.948, 2.145], [4.743, 10.408, 8.461], [2.822, 6.653, 0.177], [0.096, 8.607, 6.734], [0.706, 3.774, 3.453], [5.458, 4.089, 8.284], [2.779, 4.351, 9.196], [5.84, 1.79, 6.871], [4.446, 1.828, 0.104], [2.576, 8.248, 8.022], [9.497, 3.268, 9.354], [7.381, 1.226, 4.455], [7.857, 5.252, 2.259], [9.388, 9.927, 4.56], [5.508, 7.335, 1.85], [9.517, 6.132, 7.221], [4.43, 6.57, 8.734], [5.701, 8.347, 7.344], [8.876, 3.239, 3.916], [3.021, 0.176, 4.048], [5.723, 5.073, 0.156], [6.046, 3.257, 2.523], [9.651, 7.805, 3.205], [7.358, 10.294, 6.698], [2.963, 2.196, 6.414], [8.644, 8.391, 8.851], [0.476, 9.397, 9.196], [7.041, 6.152, 8.562], [7.567, 0.741, 9.146], [3.177, 3.577, 3.802], [5.562, 9.753, 5.091], [1.737, 5.744, 7.008], [3.182, 8.344, 2.554], [2.33, 10.388, 0.438], [9.528, 1.823, 6.125], [7.767, 3.193, 7.696], [2.56, 6.051, 3.275], [7.798, 7.857, 5.968], [9.263, 9.59, 0.571], [3.846, 7.767, 4.689], [9.465, 3.297, 1.311], [2.736, 1.573, 9.07], [0.765, 8.35, 0.778], [1.225, 8.844, 4.401], [7.037, 2.812, 0.335], [0.36, 10.419, 2.335], [5.181, 5.398, 3.27], [4.732, 1.972, 4.393], [7.458, 8.816, 2.563], [1.76, 0.046, 7.198]], "Si": [[2.038, 1.621, 7.58], [6.111, 8.894, 1.646], [1.195, 9.208, 7.739], [6.24, 3.415, 7.005], [0.234, 5.674, 6.399], [6.563, 8.899, 6.143], [10.407, 2.751, 0.106], [5.68, 5.526, 9.089]], "Ta": [[2.365, 6.093, 8.83], [9.043, 9.841, 2.535], [7.983, 2.812, 2.404], [9.488, 6.289, 2.042], [2.653, 8.392, 0.78], [2.027, 4.373, 2.379]]}}, "run_times": ["melt and quench on the learned potential PET-MAD-S 1.6 (with VASP's single points, to correct its pressure), 6 runs (100 to 103 atoms): 4,440 to 6,679 s each on 4 vCPUs (AMD EPYC).", "r²SCAN+rVV10 relaxation in VASP, 6 runs (100 to 103 atoms): 294 to 1,005 s each on 16 vCPUs (AMD EPYC, Intel Xeon).", "r²SCAN response to a field in VASP, 4 runs (100 to 103 atoms): 1,293 to 1,654 s each on 16 vCPUs (AMD EPYC, Intel Xeon).", "r²SCAN+rVV10 force constants in VASP, 4 runs (100 to 103 atoms): 439 to 705 s each on 16 vCPUs (AMD EPYC, Intel Xeon).", "r²SCAN+rVV10 elastic constants in VASP, 6 runs (100 to 103 atoms): 569 to 1,002 s each on 16 vCPUs (AMD EPYC, Intel Xeon).", "HSE06 levels in VASP, 4 runs (100 to 103 atoms): 110 to 322 s each on 16 vCPUs (AMD EPYC).", "r²SCAN optical spectrum in VASP, 4 runs (100 to 103 atoms): 370 to 783 s each on 16 vCPUs (AMD EPYC, Intel Xeon)."]}